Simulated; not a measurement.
{"formula": "Sr2Ge3O8", "space_group": "C2/m", "property": "point defect", "of": {"defect": "Cl on O's site", "site": ["O", "4i", 0.3983, 0, 0.5256]}, "method": {"name": "DD-RSH-CAM supercell at one k-point, with the atoms held where r²SCAN left them after a search in PBEsol, and corrected for its size", "program": "VASP 6.6.1, with our DFT code for the band gap and the permittivities, and pydefect 0.10.1 for the correction", "known_error": "Seventeen donors' levels were 0.19 eV from measured ones on average, but the six deeper than 0.1 eV were 0.4 off and the worst 1.7."}, "notes": ["Charges from +1 to −1 were calculated, in a supercell of 78 atoms whose images lie 9.9 Å apart. There, at one mean-value k-point, away from Γ, VASP relaxed twelve defect structures with PBEsol, and then, with r²SCAN, the best at each charge that the defect held. A relaxation stops, often at its first step in the second functional, once it is predicted to gain under 4 meV more in the first or 8 meV in the second, and that gain is counted. One that runs out of steps may have up to 50 meV left. The size correction (after Kumagai and Oba) uses a static permittivity of 8.1 to 15.4 by axis. Of three sites it is on the one that is lowest at a charge of +1, by 0.60 and 0.80 eV in PBEsol. Its other charges were started only there, and on another site its levels may differ.", "VASP then ran DD-RSH-CAM on four of the defect's structures and on the perfect cell, with the atoms held. Those are the states that were stable in r²SCAN or might become so, and the hybrid hasn't tested any other charge. The valence-band top is the perfect cell's highest level, moved by r²SCAN's step from its k-point to the true top, and the gap of 6.5 eV is DD-RSH-CAM's by our DFT code. DD-RSH-CAM's share of exact exchange falls from 100% at short range to 29% at long range, which is the inverse of the crystal's electronic permittivity, and is half way between at 0.3 Å.", "Only the nearest neighbours are listed, so longer bonds may be left out.", "The remaining notes are on the crystal's structure and ground state.", "The gap in r²SCAN is typically 20 to 30% too narrow, by our tests."], "caution": "Some of these results are doubtful; see the notes after them.", "values": {"host_band_gap_eV": 6.47, "stable_charges": [1, 0, -1], "further_charges_may_be_stable": true, "transition_levels": [{"charges": "+1/0", "above_valence_band_eV": 5.59, "below_conduction_band_eV": 0.89}, {"charges": "0/-1", "above_valence_band_eV": 5.79, "below_conduction_band_eV": 0.68}]}, "structure": {"cell": {"a": 11.768, "b": 5.973, "c": 4.969, "beta": 109.83}, "sites": [["Sr", "4i", 0.2778, 0, 0.8312], ["Ge", "2a", 0, 0, 0], ["Ge", "4h", 0, 0.2639, 0.5], ["O", "4i", 0.0936, 0, 0.3969], ["O", "4i", 0.3983, 0, 0.5256], ["O", "8j", 0.0904, 0.218, 0.8828]], "relaxed_in": "r²SCAN", "starting_structure": "a calculated one from the Alexandria database"}, "ground_state": {"method": "r²SCAN", "program": "our DFT code", "energy_above_hull_meV_per_atom": 51, "magnetic_order": "none"}, "notes_on_the_results": {"notes": ["As the Fermi level rises through the gap, the defect's charge goes from +1 to 0, then −1. (+1/0) lies 5.59 eV above the valence-band top and 0.89 eV below the conduction-band bottom. (0/−1) lies 5.79 eV above the valence-band top and 0.68 eV below the conduction-band bottom.", "Counting from the valence-band top, the study from r²SCAN's energies, in HSE06's gap of 4.7 eV, has (+1/0) at 3.81 eV. That puts (+1/0) 0.86 eV below HSE06's conduction-band bottom. That study's energy at a charge of 0 isn't plain r²SCAN's, whose self-interaction tends to spread a carrier. The trapped electron's energy is taken from its orbital, as calculated in the same structure without that carrier. Not all of that study's levels are settled.", "At a charge of +1, it has 2 Ge at 2.52 Å, 4 Sr at 2.69 to 3.42 Å and 4 O at 2.81 to 2.92 Å, where O had 2 Ge at 1.88 Å, 2 Sr at 2.40 to 3.26 Å and 3 O at 2.49 to 2.68 Å, and lies 0.6 Å off the site. At a charge of 0, with one unpaired electron and 61% of the atoms' spin on one Ge and one O, it has 2 Ge at 2.48 to 2.80 Å, 4 Sr at 2.67 to 3.52 Å and 3 O at 2.69 to 2.98 Å, where O had 2 Ge at 1.88 Å, 1 Sr at 2.40 Å and 2 O at 2.68 to 3.01 Å, and lies 0.9 Å off the site. At a charge of −1, it has 2 Ge at 2.50 to 2.84 Å, 3 Sr at 2.66 to 2.96 Å and 3 O at 2.66 to 2.87 Å, where O had 2 Ge at 1.88 Å, 1 Sr at 2.40 Å and 2 O at 2.68 to 3.01 Å, and lies 1.0 Å off the site.", "At a charge of 0, DD-RSH-CAM leaves a force of 0.8 eV/Å, net of any in the perfect cell, on an atom, so that state might gain up to some tenths of an eV by relaxing. With self-interaction taken out, the study in r²SCAN traps an electron 0.86 eV from the conduction-band bottom, at a charge of 0. Methods can differ by half an eV or more on such a carrier, even on one structure.", "No starting structure put a second electron into the first one's distortion, so a state with two may lie lower than any here, which would deepen its level or add one.", "The charge 0 is stable by only 0.10 eV, which is within this method's error, so it may not be stable at all. In our tests on nine oxides of Zn, Cd or main-group metals, DD-RSH-CAM's gap was always wider than the measured one, by 0.7 eV on average. So this gap may be too wide, and levels may lie nearer one edge or both than is given."]}, "run_times": {"this_property": ["Our DFT code, r²SCAN DFPT permittivity and Born charges with their ground state (13 atoms, 60 k-points, further k-points of its own for the field's response): 11 s on 16 vCPUs (AMD EPYC).", "Our DFT code, RPA@r²SCAN dielectric matrix at one q-point with its ground state (13 atoms, 4 k-points, 685 empty bands, 150 eV screening cutoff): 15 s on 16 vCPUs (Intel Xeon).", "Our DFT code, DD-RSH-CAM single point (13 atoms, 32 k-points): 27 s on 16 vCPUs (Intel Xeon).", "Our DFT code, DD-RSH-CAM's screened stand-in single point with band energies (13 atoms, 32 k-points, bands at 2 k-points): 33 s on 16 vCPUs (Intel Xeon).", "Our DFT code, r²SCAN single point (13 atoms, 60 k-points): 10 s on 4 vCPUs (Intel Xeon).", "Our DFT code, HSE06 single point with band energies (13 atoms, 32 k-points, bands at 2 k-points): 39 s on 16 vCPUs (Intel Xeon).", "Our DFT code, r²SCAN single point with band energies (13 atoms, 135 k-points, bands at 4 k-points): 15 s on 4 vCPUs (Intel Xeon).", "Our DFT code, r²SCAN DFPT Γ-point phonons, permittivity and Born charges with their ground state (13 atoms, 60 k-points, further k-points of its own for the field's response): 25 s on 16 vCPUs (AMD EPYC).", "pydefect, finite-size charge corrections, 16 runs: 2 to 4 s each on 4 vCPUs (Intel Xeon), summing to 36 s.", "Its runs, timed or not, include those on the perfect crystal, and the semilocal search for the defect's structures."]}}